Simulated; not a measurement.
{"formula": "Mn3Rh4Ge", "space_group": "I4/mmm", "property": "relaxed structure and formation energy", "method": {"name": "r²SCAN", "program": "dft", "known_error": "On magnetic metals in our tests, it missed measured formation enthalpies by 0.08 eV per atom and volumes by 2% on average. Its competing phases and elements may have used any of our builds. Put on one zero, their energies agreed within 0.13 meV per atom in nine of ten, but about one magnetic run in fifty ended in another state."}, "notes": ["A learned potential took the relaxation's first steps, and DFT finished it. No distortion of lower symmetry was looked for, except any that an order of spins or orbitals brings, so the crystal may be unstable against one.", "The hull is built from a list of measured and predicted phases of these elements, in the same method. Most of those were relaxed by a learned potential and then loosely by DFT, which in a few left the potential's cell as it was.", "In our tests the cohesive energies of 22 transition metals missed by 0.4 eV per atom on average, and a compound carries its elements' errors in proportion.", "The states at the Fermi level are averaged over about 0.1 eV.", "A label such as Mn1 counts that element's sites, in the structure's order.", "The formation energy is relative to antiferromagnetic δ-Mn (lower in r²SCAN than its usual form), fcc Rh and diamond Ge.", "Our list of phases has no other structure of this formula, so none was compared.", "r²SCAN can give a metal moments that are too large, or that the real one lacks, and can choose the wrong order.", "r²SCAN's large moments on Mn made several metals' volumes over 5% too large in our tests."], "structure": {"cell": {"a": 4.273, "c": 12.127}, "sites": [["Mn", "2a", 0, 0, 0], ["Mn", "4e", 0, 0, 0.2494], ["Rh", "8g", 0, 0.5, 0.1221], ["Ge", "2b", 0, 0, 0.5]], "relaxed_in": "r²SCAN", "before_relaxation": {"source": "a calculated one from the Alexandria database", "space_group": "I4/mmm", "cell": {"a": 4.295, "c": 12.178}, "sites": [["Mn", "2a", 0, 0, 0], ["Mn", "4e", 0, 0, 0.2492], ["Rh", "8g", 0, 0.5, 0.123], ["Ge", "2b", 0, 0, 0.5]]}}, "values": {"formation_energy_eV_per_atom": -0.542, "energy_above_hull_meV_per_atom": 3, "cohesive_energy_eV_per_atom": 4.96, "band_gap_eV": 0.0, "states_at_fermi_level_per_eV_per_atom": 0.52, "unenhanced_sommerfeld_coefficient_mJ_per_K2_per_mol_of_atoms": 1.22, "density_g_per_cm3": 9.73, "volume_Å3_per_atom": 13.84, "magnetic_order": "ferromagnetic", "kind_of_order_is_decided_in_this_method": true, "net_moment_μB_per_formula_unit": 13.46, "dimensions_of_bonding": 3, "is_polar": false, "nearest_neighbours_Å": {"Mn–Rh": 2.6, "Rh–Ge": 2.6}, "neighbours": {"Mn1": "8 Rh at 2.60 Å, 4 Ge at 3.02 Å and 2 Mn at 3.02 Å", "Mn2": "8 Rh at 2.64 Å, 5 Mn at 3.02 Å and 1 Ge at 3.04 Å", "Rh": "6 Mn (2 at 2.60 and 4 at 2.64 Å), 2 Ge at 2.60 Å and 6 Rh (1 at 2.96, 4 at 3.02 and 1 at 3.10 Å)", "Ge": "8 Rh at 2.60 Å and 6 Mn (4 at 3.02 and 2 at 3.04 Å)"}, "lowest_mixture_of_other_formulas": [{"formula": "Mn4Rh5Ge", "space_group": "R-3m", "share_of_atoms": 0.625, "formation_energy_eV_per_atom": -0.527, "structure_is_from": "our own calculations"}, {"formula": "Mn2Rh3Ge", "space_group": "P-3m1", "share_of_atoms": 0.375, "formation_energy_eV_per_atom": -0.575, "structure_is_by_analogy": true}], "energy_above_that_mixture_meV_per_atom": 3}, "notes_on_the_results": {"notes": ["The relaxed crystal is itself among the listed phases, one from Alexandria."]}, "run_times": {"relaxation_and_ground_state": ["The learned potential PET-OMat, first guess at the structure, which DFT may not use (8 atoms): 10 s on 4 vCPUs (AMD EPYC).", "r²SCAN single point, 12 runs (spin-polarised): from 11 s (8 atoms, 512 k-points, light settings) to 23 s (8 atoms, 800 k-points) on 4 vCPUs (AMD EPYC), summing to 3.1 min.", "r²SCAN single point, 6 runs (spin-polarised): from 10 s (16 atoms, 200 k-points, light settings) to 42 s (32 atoms, 128 k-points, light settings) on 16 vCPUs (AMD EPYC), summing to 2.1 min.", "r²SCAN relaxation, 3 runs (spin-polarised): from 11 s (8 atoms, 400 k-points, 4 steps) to 29 s (16 atoms, 200 k-points, 7 steps) on 16 vCPUs (AMD EPYC), summing to 67 s.", "r²SCAN single point with band energies (8 atoms, 800 k-points, bands at 184 k-points, spin-polarised): 18 s on 16 vCPUs (AMD EPYC).", "Together these used 70 vCPU-minutes."]}}